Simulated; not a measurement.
{"formula": "V3Mo4", "space_group": "R-3", "property": "optical response and colour of a metal", "method": {"name": "r²SCAN", "program": "dft", "known_error": "In our tests on 21 metals, its reflectance near 633 nm missed the measured one by 4 percentage points in the median, but by 19 to 28 in copper, TiN and AuAl₂, and in an earlier test by 38 in VN."}, "notes": ["The spectrum is that of independent particles, without local fields or spin–orbit coupling. The free electrons' damping isn't calculated, but taken as 0.1 eV. The transitions between bands are smeared by 0.1 eV, and their lifetimes, which would smooth peaks and dips, are left out.", "A reflectance is a flat surface's at normal incidence, and the colour is that of its mirror reflection in daylight. They and ε are means over polarisations. The film is free-standing and has that mean ε, and the sunlight is AM1.5G. The sphere is far smaller than the wavelength, and a value for a range is a mean over photon energy. The dip is the lowest clear local minimum from 390 to 750 nm, and its place is only rough.", "The lowest plasmon is taken as the first energy at which ε₁ rises through zero with an ε₂ under 2, or under 5 if that zero is sharp. The strongest peak of energy loss can lie far higher. Over 8 eV ε₁ often grazes zero, so the plasmon can be many eV wide, and another zero could have counted. Its energy hasn't been tested against measurement."], "structure": {"cell": {"a": 11.494, "c": 5.32}, "sites": [["V", "18f", 0.0481, 0.2392, 0.1653], ["Mo", "3a", 0, 0, 0], ["Mo", "3b", 0, 0, 0.5], ["Mo", "18f", 0.0478, 0.2393, 0.6677]], "relaxed_in": "r²SCAN", "starting_structure": "a calculated one from the Alexandria database"}, "values": {"unscreened_plasma_energy_of_free_electrons_eV": 7.19, "least_unscreened_plasma_energy_over_polarisations_eV": 7.06, "polarisation_of_plasmon_and_onset": "none, as they are those of the mean ε", "lowest_plasmon_eV": 11.22, "interband_onset_eV": null, "reflectance_percent": {"450 nm": 56, "550 nm": 60, "633 nm": 60, "650 nm": 60}, "permittivity_at_633_nm": {"ε1": -1.3, "ε2": 28}, "dip_in_reflectance": {"wavelength_nm": 420, "reflectance_percent": 55}, "interband_ε2": {"0.5 eV": 58, "0.75 eV": 37, "1 eV": 33, "1.25 eV": 34, "1.5 eV": 31, "2 eV": 27, "3 eV": 23, "5 eV": 16}, "plasmonic_quality_−ε1/ε2_at_633_nm": 0.05, "colour_CIELAB": {"L*": 82, "a*": -2, "b*": 3, "C*": 3}, "sunlight_absorbed_by_an_opaque_piece_percent": 33, "daylight_through_a_10_nm_film_percent": 15, "width_of_hyperbolic_range_eV": 0.0, "absorption_of_a_small_sphere_in_water_um2_per_um3": {"400 to 700 nm": 10, "700 to 1350 nm": 3.9}, "mean_interband_ε2_from_800_to_2500_nm": 36}, "ground_state": {"method": "r²SCAN", "program": "dft", "energy_above_hull_meV_per_atom": 6, "magnetic_order": "none"}, "notes_on_the_results": {"notes": ["The free electrons' plasma energy is 7.19 eV (7.1 across c and 7.5 along c). The mean ε₁ first rises through zero at 2.06 eV, but with an ε₂ of 28 that is too damped to count as a plasmon. The lowest zero that is sharp, or has little loss, is the plasmon at 11.22 eV.", "Up to 8 eV, the mean ε₂ of the transitions between bands has local peaks of 28 at 4.1 eV and 4.8 at 7.6 eV. It is already over 1 at 0.3 eV, the lowest energy that is looked at, so no onset is given. A clear window, in which it stays under 1 just above the plasmon, is looked for only where the plasmon lies under 5 eV.", "The absorption of a small sphere of it in water has no strong, clear peak between 0.5 and 5 eV, but rises to 24 μm² per μm³ by 5 eV. The sphere's plasmon needs ε₁ near −3.5 and a small ε₂."]}, "run_times": {"this_property": ["r²SCAN single point with independent-particle optics (14 atoms, 320 k-points, 231 bands, k·p interpolation between the k-points): 72 s on 16 vCPUs (AMD EPYC)."]}}